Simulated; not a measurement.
{"formula": "Cu6ScO8I", "space_group": "Fm-3m", "property": "relaxed structure and formation energy", "method": {"name": "r²SCAN", "program": "dft", "known_error": "On oxides and halides in our tests, it missed measured formation enthalpies by 0.07 eV per atom and volumes by 1% on average. Its competing phases and elements may have used any of our builds. Put on one zero, their energies agreed within 0.13 meV per atom in nine of ten, but about one magnetic run in fifty ended in another state."}, "notes": ["A learned potential took the relaxation's first steps, and DFT finished it. No distortion of lower symmetry was looked for, except any that an order of spins or orbitals brings, so the crystal may be unstable against one.", "The values with spin–orbit coupling rest on a further run, with no atom moved and the spins started along c. All the others leave it out.", "The hull is built from a list of measured and predicted phases of these elements, in the same method. Most of those were relaxed by a learned potential and then loosely by DFT, which in a few left the potential's cell as it was.", "In our tests the cohesive energies of 22 transition metals missed by 0.4 eV per atom on average, and a compound carries its elements' errors in proportion.", "The states at the Fermi level are averaged over about 0.1 eV.", "Our list of phases has no other structure of this formula, so none was compared.", "Without a U, r²SCAN can turn an insulating oxide or halide with moments into a metal.", "r²SCAN can give a metal moments that are too large, or that the real one lacks, and can choose the wrong order."], "values": {"formation_energy_eV_per_atom": -1.217, "energy_above_hull_meV_per_atom": 0, "cohesive_energy_eV_per_atom": 4.43, "band_gap_eV": 0.0, "states_at_fermi_level_per_eV_per_atom": 0.22, "unenhanced_sommerfeld_coefficient_mJ_per_K2_per_mol_of_atoms": 0.51, "density_g_per_cm3": 5.97, "volume_Å3_per_atom": 11.84, "magnetic_order": "ferromagnetic", "kind_of_order_is_decided_in_this_method": true, "net_moment_μB_per_formula_unit": 4.0, "formation_energy_with_spin_orbit_eV_per_atom": -1.216, "band_gap_with_spin_orbit_eV": 0.0, "states_at_fermi_level_with_spin_orbit_per_eV_per_atom": 0.22, "dimensions_of_bonding": 3, "is_polar": false, "nearest_neighbours_Å": {"Cu–O": 1.91, "Sc–O": 2.22, "Cu–I": 3.22}, "neighbours": {"Cu": "4 O at 1.91 Å, 2 Sc at 3.22 Å, 8 Cu at 3.22 Å and 2 I at 3.22 Å [CuO₄I₂ octahedron, uneven bonds, angles 85 to 95°]", "Sc": "8 O at 2.22 Å [ScO₈ cube]", "I": "12 Cu at 3.22 Å", "O": "3 Cu at 1.91 Å and 1 Sc at 2.22 Å"}, "lowest_mixture_of_other_formulas": [{"formula": "CuO", "space_group": "C2/c", "share_of_atoms": 0.75, "formation_energy_eV_per_atom": -0.771, "structure_is_from": "the Materials Project"}, {"formula": "Sc2O3", "space_group": "Ia-3", "share_of_atoms": 0.146, "formation_energy_eV_per_atom": -3.857, "structure_is_from": "the Materials Project"}, {"formula": "Sc(IO3)3", "space_group": "R-3", "share_of_atoms": 0.054, "formation_energy_eV_per_atom": -1.002, "structure_is_from": "the Materials Project"}, {"formula": "I2", "share_of_atoms": 0.05}], "energy_above_that_mixture_meV_per_atom": -22}, "structure": {"cell": {"a": 9.118}, "sites": [["Cu", "24d", 0, 0.25, 0.25], ["Sc", "4a", 0, 0, 0], ["I", "4b", 0.5, 0.5, 0.5], ["O", "32f", 0.1407, 0.1407, 0.1407]], "relaxed_in": "r²SCAN", "before_relaxation": {"source": "a calculated one, made by putting other elements into a structure from the Materials Project or the Crystallography Open Database and relaxing it with the learned potential PET-OMat", "space_group": "Fm-3m", "cell": {"a": 9.205}, "sites": [["Cu", "24d", 0, 0.25, 0.25], ["Sc", "4a", 0, 0, 0], ["I", "4b", 0.5, 0.5, 0.5], ["O", "32f", 0.1408, 0.1408, 0.1408]]}}, "notes_on_the_results": {"notes": ["Through its 2 I and 4 O, Cu shares edges with 8 Cu and 2 Sc, and corners with 14 Cu (Cu–I–Cu 90 to 180°). Through its 8 O, Sc shares edges with 12 Cu.", "The formation energy is relative to fcc Cu, hcp Sc (ferromagnetic in r²SCAN, unlike the real metal; the moments lower that metal by about 40 meV per Sc atom), solid I₂ and O₂ molecules."]}, "run_times": {"relaxation_and_ground_state": ["r²SCAN single point, 6 runs (16 atoms): from 12 s (5×5×5 k-mesh, light settings) to 17 s (5×5×5 k-mesh, spin-polarised, light settings) on 4 vCPUs (Intel Xeon), summing to 85 s.", "r²SCAN single point, 6 runs (32 atoms, 64 k-points, spin-polarised, light settings): 19 to 46 s each on 16 vCPUs (Intel Xeon), summing to 2.9 min.", "r²SCAN relaxation, 9 runs (spin-polarised): from 14 s (16 atoms, 6×6×6 k-mesh, 5 steps) to 1.7 min (32 atoms, 96 k-points, 7 steps) on 16 vCPUs, summing to 8.2 min.", "r²SCAN single point with band energies, 2 runs (16 atoms, 8×8×8 k-mesh, spin-polarised): 14 s (bands at 8 k-points) and 15 s (bands at 51 k-points) on 16 vCPUs (Intel Xeon).", "r²SCAN single point with density of states (16 atoms, 5×5×5 k-mesh, 10×10×10 k-mesh for the density of states, spin-polarised): 16 s on 16 vCPUs (Intel Xeon).", "r²SCAN+SOC single point with density of states (16 atoms, 5×5×5 k-mesh, 10×10×10 k-mesh for the density of states): 75 s on 16 vCPUs (Intel Xeon).", "Together these used 3.6 vCPU-hours."]}}